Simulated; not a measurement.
{"formula": "Co3Ni7", "space_group": "C2/m", "property": "surface energy and work function", "of": {"face": "(0 1 0)", "termination": "Co3Ni7, with Co3Ni7 at 1.74 Å beneath it as cut"}, "method": {"name": "r²SCAN on a slab", "program": "dft", "known_error": "In our r²SCAN tests on four faces of Fe and Ni, work functions were 0.25 to 1.0 eV too low, and Fe's mean surface energy matched measurement; other magnets' are untested."}, "notes": ["The slab was started in the crystal's magnetic order, and no other was tried at the face.", "The surface stress is rough: in our test on one face of a metal, it went from 0.8 to 1.9 N/m with the mesh and the thickness.", "The moments are sizes, for each element's outermost atoms, however deep those lie. Each is within a sphere whose radius is about 0.4 of its atom's shortest bond, so a change in that bond at the face changes the value by that alone.", "The cut breaks 32.9 Co–Ni (2.44 to 2.50 Å), 29.6 Ni–Ni (2.44 to 2.49 Å) and 3.3 Co–Co (2.39 Å) bonds per nm², for the two new faces together.", "The slab is bare and stoichiometric. A learned potential (PET-OMat) chose its cut and starting positions, from which r²SCAN relaxed it. A reconstruction may have been missed, and no other thickness was tried.", "The remaining notes are on the crystal's structure and ground state.", "r²SCAN puts the magnetic metals Cr, Fe and Co too low in energy beside many of their compounds, so one that has been made can seem unstable, most of all where that element is among its competing phases.", "r²SCAN can give a metal moments that are too large, or that the real one lacks, and can choose the wrong order."], "structure": {"cell": {"a": 12.503, "b": 3.484, "c": 4.932, "beta": 99.43}, "sites": [["Co", "2a", 0, 0, 0], ["Co", "4i", 0.2034, 0, 0.5995], ["Ni", "2c", 0, 0, 0.5], ["Ni", "4i", 0.1989, 0, 0.0984], ["Ni", "4i", 0.4002, 0, 0.7001], ["Ni", "4i", 0.401, 0, 0.2025]], "relaxed_in": "r²SCAN", "starting_structure": "a calculated one from the Alexandria database", "slab": {"atoms": 60, "thickness_A": 10.5, "surface_cell": {"a": 4.93, "b": 12.5, "gamma": 99.4}}}, "values": {"surface_energy_J_per_m2": 2.5, "work_function_eV": 4.76, "tensile_surface_stress_averaged_over_directions_N_per_m": 2.3, "outer_atoms_move_out_from_slab_middle_A": {"Co": 0.0, "Ni": -0.06}, "moment_within_spheres_of_topmost_atoms_μB": {"Co": 2.14, "Ni": 0.85}, "their_moment_within_spheres_in_the_crystal_μB": {"Co": 2.02, "Ni": 0.8}}, "ground_state": {"method": "r²SCAN", "program": "dft", "energy_above_hull_meV_per_atom": 18, "magnetic_order": "ferromagnetic"}, "run_times": {"this_property": ["The learned potential PET-OMat, first guess at the structure, which DFT may not use (10 atoms): 10 s on 4 vCPUs (AMD EPYC).", "The learned potential PET-OMat, screening and relaxations of candidate slabs, 3 runs (at most 96 atoms): from 33 s (1 face) to 2.4 min (16 faces) on 16 vCPUs (AMD EPYC), summing to 3.5 min.", "r²SCAN relaxation in a fixed cell, 2 runs (60 atoms, spin-polarised, cell with vacuum, 4 steps): 10 s (32 k-points) and 10 s (30 k-points) on one H100 GPU.", "r²SCAN single point, 3 runs (spin-polarised): from 8 s (10 atoms, 2,178 k-points) to 12 s (60 atoms, 66 k-points, cell with vacuum) on one H100 GPU, summing to 32 s.", "r²SCAN single point (10 atoms, 2,079 k-points, spin-polarised): 86 s on 16 vCPUs (AMD EPYC).", "r²SCAN relaxation in a fixed cell (60 atoms, 24 k-points, spin-polarised, cell with vacuum, 4 steps): 3.0 min on 16 vCPUs (AMD EPYC).", "r²SCAN single point, 2 runs (spin-polarised): 3.0 min (10 atoms, 2,090 k-points) and 4.4 min (60 atoms, 55 k-points, cell with vacuum) on 16 vCPUs (AMD EPYC).", "Together these used 4.1 vCPU-hours and 52 s of an H100.", "These runs were for 3 cuts of its faces together."]}}